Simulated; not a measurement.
{"material": "amorphous Ga₀.₈Ta₀.₂O₁.₇ on monolayer WS₂", "family": "amorphous insulators on monolayer channels", "design": {"channel": "WS2", "host": "Ga", "guest": "Ta", "share": 0.2, "nitrogen": 0}, "what": "one periodic stack of amorphous Ga₀.₈Ta₀.₂O₁.₇ and monolayer WS₂, with two interfaces", "formula": "Ga37Ta9W12H8O82S24", "method": "A stack is periodic, with one perfect trigonal prismatic sheet of 12 formula units between the two faces of a film of the insulator. The film was melted and quenched alone by the learned potential PET-MAD, with every mass set to 25 u, and four hydrogens on each face, which extra anions balance (two H₂O in an oxide). Restraints kept it within 21 Å, the anions apart, and each hydrogen on an anion near its face. That potential, with D3's dispersion, laid the sheet on the film and set the stack's height. Then r²SCAN+rVV10 relaxed its atoms for up to about eight steps at Γ, and r²SCAN at one other k-point lined up the sheet and the film's middle by the potentials at their atoms. The insulator's edges are medians over 6 cells of the glass alone, which PET-MAD quenched and r²SCAN relaxed. They are from PBE0 with 1/ε∞ of exact exchange, in one snapshot of PET-MAD's zero-point and 300 K vibrations. The sheet is cut from the 2H crystal, as r²SCAN+rVV10 relaxes that. Its edges are the free sheet's in HSE06, each moved as spin–orbit coupling moves r²SCAN's. The code is our DFT code, but for the crystal, the spin–orbit shifts and the glass's ε∞, which are VASP's.", "check_against_measurements": {"summary": "This method failed its check, against 20 barriers for holes by photoemission on MoS₂ and WS₂ of one or more layers. A change of insulator was 1.31 eV off (root mean square), where 0.5 was allowed and predicting no change gives 1.28. The values were 1.0 eV off, and the worst, one each of TiO₂ and ZnO, 2.5 eV. Three changes of channel on silica were 0.95 eV off, against 0.57. Six conduction edges by internal photoemission were from 0.4 eV too low to 1.4 eV too high. These figures are from before hydrogen was tethered to the anions in the melt. The channel's gap, which the barrier for electrons subtracts, is unchecked, as are the density, the permittivity and the bonds.", "properties": {}}, "caveats": ["The barriers rest on the dipoles of the film's faces, which the potential and the assumed amount of hydrogen set, and the standard errors leave that out. The potential feels no long-range field, and nothing keeps a film unpolarised. So a stack's barriers are for the film's middle, between faces whose own can differ by 2 eV. An insulator that is grown on a sheet may meet it quite differently, and its screening of the sheet's gap isn't included.", "A stack has a gap if r²SCAN gives it over 0.3 eV at its one k-point. The others are averaged in, and the mean is unsound if they are the majority.", "By our own rule, a cell is partly crystallised if its cations' strongest Bragg peak is over half a perfect crystal's. Glassy ones have 0.15 to 0.4 of it, and some lie between.", "The hybrid's gaps of these glasses can miss those of real films by about 2 eV either way. Silica's is 9.9 eV against a measured 8.9 (Afanas'ev and Stesmans, 2000).", "The quick quench leaves defects in some films, such as molecules of water, or silicon with under four anions."], "this_stack": {"electron_barrier_ev": 0.082, "hole_barrier_ev": 3.295, "r2scan_gap_at_one_k_point_ev": 1.71}, "mean_of_all_stacks": {"electron_barrier_ev": 0.358, "hole_barrier_ev": 3.028, "percent_with_a_gap": 100.0}, "partly_crystallised": false, "strongest_bragg_peak_of_the_cations": 0.193, "closest_pair_across_without_hydrogen": {"atoms": "S–Ga", "angstrom": 2.59}, "hydrogens_on_no_anion": 0, "oxygens_with_two_or_more_hydrogens": 1, "quench_ps": 14.4, "structure_from_learned_potential": {"lattice_angstrom": [[10.97, 0.0, 0.0], [-5.485, 9.5, 0.0], [0.0, 0.0, 25.299]], "sites_fractional": [["W", 0.1673, 0.6481, 0.0675], ["S", 0.833, 0.3124, 0.0073], ["S", 0.8345, 0.3166, 0.1308], ["W", 0.3342, 0.981, 0.0691], ["S", 1.0, 0.6476, 0.0058], ["S", 0.9987, 0.646, 0.1284], ["W", 0.1668, 0.1473, 0.0705], ["S", 0.833, 0.8154, 0.0072], ["S", 0.8344, 0.814, 0.1308], ["W", 0.335, 0.4806, 0.0696], ["S", 0.0008, 0.147, 0.0081], ["S", 0.9997, 0.1485, 0.1318], ["W", 0.5015, 0.815, 0.0689], ["S", 0.1683, 0.4783, 0.0076], ["S", 0.1673, 0.4831, 0.1302], ["W", 0.5, 0.3139, 0.0701], ["S", 0.1676, 0.9822, 0.0077], ["S", 0.1663, 0.9781, 0.1311], ["W", 0.667, 0.648, 0.069], ["S", 0.3332, 0.312, 0.009], ["S", 0.3342, 0.3151, 0.1322], ["W", 0.8339, 0.9811, 0.0698], ["S", 0.5004, 0.6479, 0.0075], ["S", 0.5009, 0.6488, 0.131], ["W", 0.6671, 0.1484, 0.0699], ["S", 0.3358, 0.816, 0.0066], ["S", 0.3339, 0.8135, 0.1294], ["W", 0.8327, 0.4802, 0.0677], ["S", 0.501, 0.1485, 0.008], ["S", 0.4996, 0.1468, 0.1316], ["W", 0.9995, 0.8138, 0.0682], ["S", 0.6647, 0.4799, 0.007], ["S", 0.6685, 0.482, 0.1307], ["W", 0.9999, 0.3136, 0.0692], ["S", 0.669, 0.984, 0.0088], ["S", 0.6667, 0.9812, 0.1316], ["Ga", 0.6363, 0.9545, 0.4208], ["O", 0.4214, 0.5985, 0.6489], ["Ta", 0.97, 0.4315, 0.8443], ["Ga", 0.0575, 0.0866, 0.6008], ["Ga", 0.1894, 0.4347, 0.905], ["O", 0.0777, 0.5962, 0.7953], ["O", 0.6491, 0.8777, 0.9039], ["O", 0.0119, 0.9848, 0.3604], ["O", 0.6552, 0.6453, 0.5797], ["O", 0.1769, 0.448, 0.8233], ["O", 0.1227, 0.4494, 0.3754], ["O", 0.3434, 0.75, 0.5852], ["Ga", 0.2691, 0.4159, 0.6587], ["O", 0.9, 0.2385, 0.2933], ["O", 0.6232, 0.0081, 0.3461], ["O", 0.8703, 0.7487, 0.7045], ["O", 0.3828, 0.3865, 0.7978], ["O", 0.0077, 0.7329, 0.6095], ["Ga", 0.1355, 0.6074, 0.7238], ["O", 0.9144, 0.4457, 0.4622], ["O", 0.3015, 0.7344, 0.363], ["Ga", 0.0777, 0.9184, 0.5042], ["O", 0.569, 0.277, 0.826], ["O", 0.8551, 0.4864, 0.8796], ["O", 0.1795, 0.8209, 0.5042], ["O", 0.2072, 0.5574, 0.2858], ["Ga", 0.3031, 0.5079, 0.4796], ["O", 0.6306, 0.4477, 0.2999], ["O", 0.3069, 0.867, 0.8279], ["Ta", 0.7608, 0.7032, 0.7649], ["Ga", 0.837, 0.8667, 0.3277], ["Ga", 0.6502, 0.1454, 0.8249], ["Ga", 0.7084, 0.4588, 0.8381], ["O", 0.8396, 0.54, 0.5503], ["O", 0.3907, 0.1775, 0.2602], ["Ta", 0.2759, 0.6852, 0.8311], ["O", 0.9008, 0.9115, 0.5744], ["O", 0.8698, 0.8691, 0.8007], ["O", 0.3408, 0.3885, 0.3212], ["O", 0.762, 0.988, 0.477], ["O", 0.8293, 0.3067, 0.7979], ["O", 0.2403, 0.6391, 0.4803], ["Ta", 0.4673, 0.1128, 0.4272], ["O", 0.0626, 0.5039, 0.5785], ["O", 0.0765, 0.1626, 0.7729], ["Ga", 0.5, 0.685, 0.5834], ["O", 0.3552, 0.4433, 0.91], ["Ga", 0.1828, 0.6819, 0.5464], ["O", 0.7681, 0.912, 0.2717], ["O", 0.6587, 0.1586, 0.4233], ["Ga", 0.6661, 0.0628, 0.7102], ["O", 0.4979, 0.6906, 0.3196], ["Ga", 0.3706, 0.1384, 0.5609], ["O", 0.3881, 0.5403, 0.4172], ["O", 0.5974, 0.6943, 0.7412], ["O", 0.5405, 0.0427, 0.7653], ["Ga", 0.4457, 0.3016, 0.3129], ["O", 0.8048, 0.0253, 0.7177], ["O", 0.1513, 0.7219, 0.2238], ["O", 0.7846, 0.5332, 0.7702], ["O", 0.4705, 0.3145, 0.5927], ["O", 0.716, 0.2283, 0.6765], ["Ga", 0.006, 0.3596, 0.4333], ["Ga", 0.883, 0.0395, 0.7811], ["O", 0.924, 0.1518, 0.5756], ["O", 0.0634, 0.7202, 0.4017], ["O", 0.2125, 0.8887, 0.3064], ["O", 0.5637, 0.3251, 0.7134], ["Ga", 0.4712, 0.7242, 0.7065], ["O", 0.6503, 0.5901, 0.839], ["Ga", 0.5514, 0.4691, 0.5488], ["O", 0.0575, 0.0468, 0.469], ["Ga", 0.1708, 0.115, 0.7233], ["O", 0.9125, 0.1833, 0.4027], ["Ga", 0.4517, 0.2737, 0.7709], ["O", 0.3292, 0.7087, 0.7497], ["Ga", 0.848, 0.7195, 0.5701], ["O", 0.8997, 0.7469, 0.4939], ["O", 0.4543, 0.9117, 0.4426], ["O", 0.9681, 0.5241, 0.6878], ["O", 0.1737, 0.4541, 0.7115], ["O", 0.4686, 0.2355, 0.3779], ["O", 0.8934, 0.7319, 0.3174], ["O", 0.2701, 0.9652, 0.41], ["O", 0.6255, 0.4506, 0.4877], ["O", 0.9441, 0.5318, 0.2781], ["O", 0.6103, 0.8831, 0.5764], ["O", 0.4346, 0.1549, 0.4939], ["Ga", 0.58, 0.2725, 0.644], ["Ta", 0.3343, 0.5406, 0.3467], ["Ga", 0.5986, 0.8757, 0.2946], ["O", 0.443, 0.683, 0.8431], ["Ga", 0.0896, 0.8725, 0.359], ["Ga", 0.4604, 0.5232, 0.8509], ["Ta", 0.2733, 0.7646, 0.2855], ["O", 0.0874, 0.0106, 0.6651], ["O", 0.8415, 0.3814, 0.3534], ["O", 0.7735, 0.0619, 0.8305], ["Ga", 0.2113, 0.3601, 0.768], ["O", 0.9969, 0.3259, 0.8976], ["Ga", 0.0193, 0.4286, 0.3125], ["O", 0.3039, 0.0877, 0.7578], ["Ga", 0.0441, 0.8213, 0.6746], ["Ga", 0.7885, 0.981, 0.5465], ["O", 0.7659, 0.5591, 0.4013], ["Ga", 0.4789, 0.924, 0.6084], ["Ga", 0.9186, 0.0178, 0.4248], ["O", 0.5198, 0.8983, 0.6767], ["O", 0.7396, 0.4546, 0.642], ["O", 0.1196, 0.3581, 0.4897], ["Ta", 0.8195, 0.5459, 0.4732], ["Ga", 0.775, 0.4145, 0.7132], ["O", 0.7496, 0.8786, 0.3905], ["Ga", 0.9199, 0.5273, 0.6153], ["O", 0.4125, 0.5291, 0.5371], ["O", 0.1742, 0.6038, 0.8942], ["O", 0.174, 0.2992, 0.6033], ["O", 0.2902, 0.2994, 0.705], ["Ga", 0.3383, 0.9356, 0.7592], ["O", 0.4486, 0.8676, 0.2568], ["O", 0.595, 0.0907, 0.8931], ["O", 0.1802, 0.0431, 0.5623], ["Ta", 0.2462, 0.7792, 0.4293], ["Ta", 0.8007, 0.5321, 0.3317], ["O", 0.4688, 0.0845, 0.6077], ["O", 0.1868, 0.8129, 0.7111], ["Ga", 0.057, 0.3351, 0.5596], ["Ga", 0.7743, 0.1884, 0.3582], ["H", 0.1351, 0.7975, 0.2137], ["H", 0.0033, 0.6031, 0.2516], ["H", 0.9279, 0.1715, 0.2823], ["H", 0.3305, 0.0834, 0.2734], ["H", 0.5184, 0.1062, 0.9016], ["H", 0.7391, 0.9877, 0.8588], ["H", 0.5777, 0.8019, 0.8822], ["H", 0.6094, 0.9393, 0.9101]]}, "structure_after_r2scan": {"lattice_angstrom": [[10.97, 0.0, 0.0], [-5.485, 9.5, 0.0], [0.0, 0.0, 25.299]], "sites_fractional": [["W", 0.1616, 0.6245, 0.0676], ["S", 0.8263, 0.2879, 0.0066], ["S", 0.829, 0.2919, 0.1312], ["W", 0.3286, 0.9567, 0.0694], ["S", 0.9938, 0.6235, 0.0056], ["S", 0.9929, 0.6208, 0.1291], ["W", 0.1616, 0.1239, 0.0702], ["S", 0.8277, 0.791, 0.007], ["S", 0.8287, 0.7896, 0.1313], ["W", 0.3299, 0.4566, 0.0692], ["S", 0.9951, 0.1224, 0.0074], ["S", 0.9944, 0.1244, 0.1319], ["W", 0.4957, 0.7906, 0.0693], ["S", 0.1625, 0.4546, 0.0072], ["S", 0.1614, 0.458, 0.1301], ["W", 0.4941, 0.2898, 0.07], ["S", 0.1621, 0.9581, 0.0075], ["S", 0.1606, 0.9549, 0.1313], ["W", 0.6619, 0.624, 0.0691], ["S", 0.3279, 0.2882, 0.008], ["S", 0.3285, 0.291, 0.1323], ["W", 0.8285, 0.957, 0.0699], ["S", 0.496, 0.6245, 0.0072], ["S", 0.4956, 0.6237, 0.1315], ["W", 0.6615, 0.1243, 0.0701], ["S", 0.3306, 0.7924, 0.0064], ["S", 0.3282, 0.7886, 0.1301], ["W", 0.8274, 0.4559, 0.0679], ["S", 0.495, 0.1241, 0.008], ["S", 0.494, 0.123, 0.1321], ["W", 0.994, 0.7894, 0.0685], ["S", 0.6593, 0.4559, 0.0068], ["S", 0.6628, 0.4574, 0.131], ["W", 0.9934, 0.2888, 0.0689], ["S", 0.6627, 0.9593, 0.0087], ["S", 0.6615, 0.9568, 0.1322], ["Ga", 0.6386, 0.9656, 0.4214], ["O", 0.4245, 0.6039, 0.6485], ["Ta", 0.9701, 0.4333, 0.8403], ["Ga", 0.0577, 0.0917, 0.6012], ["Ga", 0.1852, 0.4356, 0.9061], ["O", 0.0797, 0.6031, 0.7947], ["O", 0.6663, 0.8878, 0.8981], ["O", 0.0107, 0.9927, 0.3616], ["O", 0.6565, 0.6504, 0.5797], ["O", 0.1793, 0.456, 0.8212], ["O", 0.1228, 0.4572, 0.3755], ["O", 0.342, 0.7543, 0.586], ["Ga", 0.2738, 0.4212, 0.658], ["O", 0.8998, 0.249, 0.2939], ["O", 0.6246, 0.0173, 0.3465], ["O", 0.8721, 0.7562, 0.704], ["O", 0.3847, 0.3916, 0.7976], ["O", 0.0091, 0.7376, 0.6103], ["Ga", 0.1396, 0.6128, 0.7236], ["O", 0.916, 0.4526, 0.463], ["O", 0.299, 0.7399, 0.3632], ["Ga", 0.0806, 0.925, 0.5039], ["O", 0.5725, 0.2837, 0.8259], ["O", 0.8573, 0.4869, 0.8772], ["O", 0.1815, 0.8279, 0.5051], ["O", 0.2079, 0.5661, 0.2861], ["Ga", 0.3042, 0.5151, 0.4796], ["O", 0.6299, 0.4566, 0.3021], ["O", 0.3079, 0.8706, 0.8274], ["Ta", 0.7623, 0.7095, 0.7645], ["Ga", 0.8355, 0.8752, 0.3287], ["Ga", 0.6507, 0.1523, 0.8228], ["Ga", 0.7107, 0.4668, 0.8378], ["O", 0.8389, 0.5444, 0.5516], ["O", 0.393, 0.1822, 0.2632], ["Ta", 0.2773, 0.6887, 0.832], ["O", 0.9, 0.9167, 0.5759], ["O", 0.8709, 0.8757, 0.8001], ["O", 0.34, 0.3953, 0.3218], ["O", 0.7632, 0.9971, 0.4779], ["O", 0.8293, 0.3185, 0.7901], ["O", 0.2419, 0.6465, 0.4807], ["Ta", 0.4671, 0.1206, 0.4287], ["O", 0.0625, 0.5087, 0.5783], ["O", 0.0799, 0.1698, 0.771], ["Ga", 0.5027, 0.6908, 0.5834], ["O", 0.3495, 0.4406, 0.9088], ["Ga", 0.1825, 0.6876, 0.5468], ["O", 0.7678, 0.9212, 0.2726], ["O", 0.6591, 0.1657, 0.4241], ["Ga", 0.668, 0.0655, 0.709], ["O", 0.4957, 0.6994, 0.3189], ["Ga", 0.3713, 0.1447, 0.5627], ["O", 0.3887, 0.5495, 0.4171], ["O", 0.5983, 0.699, 0.741], ["O", 0.5417, 0.0463, 0.7639], ["Ga", 0.4459, 0.309, 0.3147], ["O", 0.8079, 0.0289, 0.7154], ["O", 0.1495, 0.7317, 0.2243], ["O", 0.7856, 0.5406, 0.7698], ["O", 0.4732, 0.3212, 0.5939], ["O", 0.7191, 0.2298, 0.6748], ["Ga", 0.0073, 0.367, 0.4334], ["Ga", 0.8871, 0.0459, 0.7789], ["O", 0.9257, 0.1582, 0.5755], ["O", 0.0627, 0.7288, 0.4033], ["O", 0.2124, 0.8961, 0.3082], ["O", 0.5676, 0.3233, 0.715], ["Ga", 0.472, 0.7281, 0.7065], ["O", 0.6507, 0.5958, 0.8395], ["Ga", 0.5526, 0.4742, 0.5492], ["O", 0.0556, 0.0523, 0.4702], ["Ga", 0.1762, 0.1217, 0.7227], ["O", 0.9124, 0.1908, 0.403], ["Ga", 0.4535, 0.2787, 0.7715], ["O", 0.3313, 0.7134, 0.7499], ["Ga", 0.8498, 0.7255, 0.5715], ["O", 0.902, 0.7533, 0.4954], ["O", 0.4547, 0.9195, 0.4422], ["O", 0.9715, 0.5279, 0.6884], ["O", 0.1776, 0.4593, 0.7103], ["O", 0.4674, 0.2444, 0.3801], ["O", 0.8939, 0.7416, 0.3189], ["O", 0.2703, 0.9724, 0.4119], ["O", 0.6262, 0.4535, 0.4882], ["O", 0.9477, 0.5457, 0.2802], ["O", 0.6094, 0.888, 0.5752], ["O", 0.4352, 0.1602, 0.4959], ["Ga", 0.5842, 0.2782, 0.6449], ["Ta", 0.3342, 0.5485, 0.3467], ["Ga", 0.5972, 0.8852, 0.2943], ["O", 0.4449, 0.6872, 0.8435], ["Ga", 0.0856, 0.8777, 0.3595], ["Ga", 0.4603, 0.5267, 0.8519], ["Ta", 0.2725, 0.773, 0.2851], ["O", 0.09, 0.0168, 0.6649], ["O", 0.8428, 0.3915, 0.3544], ["O", 0.7804, 0.0769, 0.8271], ["Ga", 0.2152, 0.3667, 0.7672], ["O", 0.9954, 0.3254, 0.8924], ["Ga", 0.02, 0.4384, 0.3123], ["O", 0.3057, 0.0924, 0.7584], ["Ga", 0.0462, 0.8276, 0.675], ["Ga", 0.7897, 0.9869, 0.5471], ["O", 0.7674, 0.5688, 0.403], ["Ga", 0.4784, 0.9282, 0.6083], ["Ga", 0.9184, 0.0258, 0.4255], ["O", 0.5217, 0.9013, 0.6759], ["O", 0.7422, 0.4596, 0.6444], ["O", 0.1208, 0.3652, 0.4898], ["Ta", 0.8212, 0.5524, 0.4745], ["Ga", 0.7796, 0.4128, 0.7161], ["O", 0.7483, 0.8854, 0.3916], ["Ga", 0.9205, 0.5315, 0.6167], ["O", 0.4146, 0.5352, 0.5366], ["O", 0.1735, 0.6045, 0.8942], ["O", 0.1764, 0.3044, 0.6029], ["O", 0.2966, 0.3052, 0.7038], ["Ga", 0.3396, 0.9402, 0.7594], ["O", 0.4483, 0.8805, 0.2577], ["O", 0.5994, 0.0944, 0.8906], ["O", 0.1809, 0.0504, 0.5622], ["Ta", 0.2477, 0.7865, 0.4295], ["Ta", 0.8006, 0.5411, 0.3333], ["O", 0.4685, 0.0887, 0.6086], ["O", 0.1897, 0.8189, 0.7106], ["Ga", 0.0589, 0.3409, 0.5599], ["Ga", 0.7747, 0.1976, 0.3584], ["H", 0.1381, 0.8083, 0.2111], ["H", 0.0036, 0.6158, 0.2526], ["H", 0.9247, 0.1827, 0.2795], ["H", 0.331, 0.0882, 0.2762], ["H", 0.5253, 0.1111, 0.9019], ["H", 0.747, 0.0024, 0.8558], ["H", 0.5915, 0.8111, 0.8778], ["H", 0.6241, 0.9445, 0.9085]]}, "definitions": "The barrier for holes is the channel's valence edge less the insulator's, and that for electrons is the insulator's conduction edge less the channel's. By our own rule, the glass's valence edge passes over one filled level for every 20 anions, which in oxides usually puts it 0.2 to 0.7 eV under the highest, and with nitrogen can put it further. Its conduction edge passes over up to as many empty levels that are spread over fewer than ten atoms.", "run_times": ["r²SCAN and HSE06 on the channel in our DFT code, 2 runs (3 to 12 atoms): 22 to 28 s each on 16 vCPUs (AMD EPYC, Intel Xeon).", "melt, quench and vibrations of the glass with PET-MAD, 6 runs (119 atoms): 1,304 to 4,100 s each on 4 vCPUs (AMD EPYC, Intel Xeon).", "r²SCAN relaxation of the glass in our DFT code, 6 runs (119 atoms): 457 to 924 s each on 16 vCPUs (AMD EPYC, Intel Xeon).", "levels of the glass in our DFT code, once with HSE06 and twice with dielectric-dependent PBE0, 6 runs (119 atoms): 410 to 1,255 s each on 16 vCPUs (AMD EPYC, Intel Xeon).", "melt and quench of the film with PET-MAD, 16 runs (136 atoms): 1,053 to 2,653 s each on 4 vCPUs (AMD EPYC, Intel Xeon).", "relaxation of the sheet on the film with PET-MAD and D3, 16 runs (172 atoms): 337 to 1,108 s each on 4 vCPUs (AMD EPYC, Intel Xeon).", "r²SCAN+rVV10 relaxation of the stack in our DFT code, 16 runs (172 atoms): 67 to 192 s each on 16 vCPUs (AMD EPYC, Intel Xeon)."]}